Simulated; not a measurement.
{"formula": "Rb2SiTeSeS", "space_group": "C2/m", "property": "relaxed structure and formation energy", "method": {"name": "r²SCAN+rVV10", "program": "dft"}, "notes": ["A learned potential took the relaxation's first steps, and DFT finished it. No distortion of lower symmetry was looked for, except any that an order of spins or orbitals brings, so the crystal may be unstable against one.", "The values with spin–orbit coupling rest on a further run, with no atom moved. All the others leave it out.", "The hull is built from a list of measured and predicted phases of these elements, in the same method. Most of those were relaxed by a learned potential and then loosely by DFT, which in a few left the potential's cell as it was.", "A label such as Rb1 counts that element's sites, in the structure's order.", "Our list of phases has no other structure of this formula, so none was compared.", "The gap in r²SCAN+rVV10 is typically 20 to 30% too narrow, by our tests.", "With spin–orbit coupling a gap in r²SCAN+rVV10 is usually too narrow, so it needn't be nearer the real one than the gap without."], "values": {"formation_energy_eV_per_atom": -1.083, "energy_above_hull_meV_per_atom": 12, "cohesive_energy_eV_per_atom": 3.54, "band_gap_eV": 2.45, "gap_is_direct": true, "least_direct_gap_eV": 2.45, "density_g_per_cm3": 3.47, "volume_Å3_per_atom": 34.92, "magnetic_order": "none", "formation_energy_with_spin_orbit_eV_per_atom": -1.08, "band_gap_with_spin_orbit_eV": 2.34, "least_direct_gap_with_spin_orbit_eV": 2.34, "dimensions_of_bonding": 3, "is_polar": false, "nearest_neighbours_Å": {"Si–S": 2.2, "Si–Se": 2.22, "Si–Te": 2.46, "Rb–Se": 3.44}, "neighbours": {"Rb1": "3 Se (1 at 3.46 and 2 at 3.61 Å), 2 S at 3.51 Å and 2 Te at 3.58 and 3.59 Å", "Rb2": "2 Se at 3.44 and 3.54 Å and 3 Te (2 at 3.61 and 1 at 3.64 Å) [RbSe₂Te₃ square pyramid]", "Si": "2 S at 2.20 Å, 1 Se at 2.22 Å and 1 Te at 2.46 Å [SiS₂SeTe tetrahedron, angles 95 to 115°]", "Te": "1 Si at 2.46 Å and 5 Rb at 3.58 to 3.64 Å", "Se": "1 Si at 2.22 Å and 5 Rb at 3.44 to 3.61 Å", "S": "2 Si at 2.20 Å (85° apart) and 2 Rb at 3.51 Å"}, "shortest_distances_of_other_pairs_Å": {"Si–Si": 2.97}, "lowest_mixture_of_other_formulas": [{"formula": "Rb2SiSe2S", "space_group": "C2/m", "share_of_atoms": 0.5, "formation_energy_eV_per_atom": -1.211, "structure_is_from": "OQMD"}, {"formula": "Rb3SiTe3", "space_group": "C2/m", "share_of_atoms": 0.233, "formation_energy_eV_per_atom": -0.982, "structure_is_by_analogy": true}, {"formula": "Rb2Si2S5", "space_group": "C2/c", "share_of_atoms": 0.15, "formation_energy_eV_per_atom": -1.181, "structure_is_by_analogy": true}, {"formula": "Rb2SiTe4", "space_group": "P2_1/c", "share_of_atoms": 0.117, "formation_energy_eV_per_atom": -0.715, "structure_is_by_analogy": true}], "energy_above_that_mixture_meV_per_atom": 12}, "structure": {"cell": {"a": 14.459, "b": 7.171, "c": 10.12, "beta": 126.98}, "sites": [["Rb", "4i", 0.0882, 0, 0.3449], ["Rb", "4i", 0.3193, 0, 0.2064], ["Si", "4i", 0.3913, 0, 0.8277], ["Te", "4i", 0.2001, 0, 0.771], ["Se", "4i", 0.3878, 0, 0.6058], ["S", "4g", 0, 0.2741, 0]], "relaxed_in": "r²SCAN+rVV10", "before_relaxation": {"source": "a calculated one from the Open Quantum Materials Database", "space_group": "C2/m", "cell": {"a": 14.837, "b": 7.301, "c": 10.439, "beta": 127.25}, "sites": [["Rb", "4i", 0.092, 0, 0.3556], ["Rb", "4i", 0.3186, 0, 0.2026], ["Si", "4i", 0.3936, 0, 0.8311], ["Te", "4i", 0.2048, 0, 0.775], ["Se", "4i", 0.3908, 0, 0.6142], ["S", "4g", 0, 0.2771, 0]]}}, "notes_on_the_results": {"notes": ["Through its 1 Te, 1 Se and 2 S, Si shares an edge with 1 Si. That count leaves out Rb.", "The formation energy is relative to bcc Rb, diamond Si, trigonal Te, trigonal Se and orthorhombic S₈.", "No moments survive from a start with parallel spins.", "The band gap is direct, at the zone-boundary point k = (1, 0, −0.5). Here k is in the reciprocal axes of the conventional cell."], "on_the_method": {"known_error": "On compounds with a large volume per atom in our tests, it missed measured formation enthalpies by 0.06 eV per atom and volumes by 1.7% on average. Its competing phases and elements may have used any of our builds. Put on one zero, their energies agreed within 0.13 meV per atom in nine of ten, but about one magnetic run in fifty ended in another state."}}, "run_times": {"relaxation_and_ground_state": ["The learned potential PET-MAD, first guess at the structure, which DFT may not use (12 atoms): 11 s on 4 vCPUs (AMD EPYC).", "r²SCAN+rVV10 single point, 2 runs (12 atoms): 9 s (18 k-points) and 27 s (24 k-points, spin-polarised) on 4 vCPUs (Intel Xeon).", "r²SCAN+rVV10 single point (12 atoms, 96 k-points): 12 s on 16 vCPUs (Intel Xeon).", "r²SCAN+rVV10 relaxation (12 atoms, 24 k-points, 7 steps): 12 s on 16 vCPUs (Intel Xeon).", "r²SCAN+rVV10 single point with band energies (12 atoms, 24 k-points, bands at 72 k-points): 17 s on 16 vCPUs (Intel Xeon).", "r²SCAN+rVV10 single point with band energies (12 atoms, 24 k-points, bands at 18 k-points): 18 s on 4 vCPUs (Intel Xeon).", "r²SCAN+rVV10+SOC single point with band energies, 2 runs (12 atoms, 18 k-points): 10 s (bands at 11 k-points) and 12 s (with a search for the band edges over many further k-points) on 16 vCPUs (Intel Xeon).", "Together these used 21 vCPU-minutes."]}}